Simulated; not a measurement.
{"material": "In₀.₆₈₇₅Ga₀.₃₁₂₅P₀.₉₃₇₅Sb₀.₀₆₂₅/CdS on CdS(110)", "family": "junctions between semiconductors of different families", "design": {"substrate": "CdS", "face": "110", "first": "In0.6875Ga0.3125P0.9375Sb0.0625", "second": "CdS"}, "junction": "In₀.₆₈₇₅Ga₀.₃₁₂₅P₀.₉₃₇₅Sb₀.₀₆₂₅/CdS on CdS(110)", "substrate": "CdS", "face": "110", "method": "VASP. Each layer is strained to the substrate's lattice and relaxed in r²SCAN+rVV10. Its band edges are HSE06's, plus the shift that spin–orbit coupling gives the valence edge in r²SCAN. A superlattice of the two, relaxed in r²SCAN, lines them up. An alloy's conduction edge is the centre of its lowest unfolded valley. Its valence edge comes from the centre of its cell's three top levels, split again by the standard three-band formula, with its parents' calculated splitting under this strain and the cell's own strength of spin–orbit coupling.", "check_against_measurements": {"summary": "Against 14 measured junctions between families, the barrier for holes missed by 0.38 eV on average and by up to 0.75. Ten have germanium or its tin alloy as one side, six of them from one laboratory, and all ten steps came out too large in size. Only two join a III–V to a II–VI, and both came out about 0.2 eV too small. The other two, with silicon and copper chloride, came out 0.6 eV too small, and silicon-rich layers were left out of these rules after that was seen. Ten were measured on (001), where the offset depends on the interface's make-up, and all were calculated on (110). Barriers for electrons missed by 0.34 on average, their changes were no better than predicting none, and the gaps weren't scored.", "properties": {"barrier for holes": {"bar": "missed, with values 0.38 eV off on average against a bar of 0.34, though its error in a change is 0.17 where predicting no change has 0.49", "least_change_taken_as_resolved": "0.65 eV"}}, "failed": {"barrier for electrons": "an error in a change of 0.34 eV, against a bar of 0.17 and 0.33 for predicting no change"}}, "limits": "The atoms are at rest and the interfaces abrupt. Each layer is taken as coherent and uniform, whether or not it could be grown so. This method's gaps are mostly too small, by up to about 0.3 eV in cubic III–V compounds, 0.5 in cubic II–VI ones and 0.9 in ZnO, so it can close a narrow gap that is really open. Real interfaces between families mix and dope each other, which is left out. Against the centre of the top levels in cells of 256 atoms, in r²SCAN without spin–orbit coupling, an alloy's valence edge was mostly within 0.04 eV, but up to 0.12 too low in alloys of very unlike anions, whose highest, partly localised level lay up to 0.18 above it. The small cell also mixes the valleys, so the conduction edge can lie 0.3 eV above the cell's lowest level, and is then uncertain by about 0.1.", "definition": "A barrier is the step in energy that a carrier meets in passing from the first layer into the second, as the mean of the superlattice's two interfaces. For electrons it is the second layer's conduction edge less the first's, and for holes the first layer's valence edge less the second's.", "barriers_eV": {"HSE06": {"electrons": -0.245, "holes": 1.156}, "HSE06 with spin–orbit coupling": {"electrons": -0.245, "holes": 1.181}}, "alignment_as_calculated": "of type II, with electrons in the second layer and holes in the first, whose edges lie 0.93 eV apart, though its smaller barrier is near enough to zero for the method's error to change the type", "first_layer": {"material": "In0.6875Ga0.3125P0.9375Sb0.0625", "cell": "one special quasirandom structure of 32 atoms", "unstrained_a_by_Vegards_law_A": 5.785, "mean_strain_in_plane_percent": 1.35, "strain_along_growth_axis_percent": -0.81, "mean_tensile_stress_in_plane_GPa": 1.9, "mean_bond_lengths_A": {"Ga–P": 2.417, "Ga–Sb": 2.582, "In–P": 2.556, "In–Sb": 2.732}, "band_gap_eV": {"HSE06": 1.212, "HSE06 with spin–orbit coupling": 1.173}, "HSE06_valleys_above_conduction_edge_eV": {"Γ": [0.0], "L": [0.56, 0.55, 0.74, 0.73], "X": [0.9, 0.89, 0.83], "Δ": [0.91, 0.92, 0.87]}, "splitting_of_top_two_valence_bands_from_its_parents_under_this_strain_eV": 0.11, "small_cells_own_highest_level_above_the_valence_edge_eV": -0.0, "structure_before_relaxing": {"cell_A": [[8.292, 0.0, 0.0], [0.0, 11.726, 0.0], [0.0, 0.0, 8.116]], "symbols": ["In", "P", "In", "P", "Ga", "Sb", "In", "P", "Ga", "P", "In", "P", "In", "P", "Ga", "P", "In", "P", "In", "P", "In", "P", "In", "P", "In", "P", "Ga", "P", "In", "P", "Ga", "P"], "positions_A": [[0.0, 0.0, 1.014], [0.0, 1.466, 3.043], [2.073, 2.932, 3.043], [2.073, 4.397, 1.014], [0.0, 0.0, 5.072], [0.0, 1.466, 7.101], [2.073, 2.932, 7.101], [2.073, 4.397, 5.072], [0.0, 5.863, 1.014], [0.0, 7.329, 3.043], [2.073, 8.794, 3.043], [2.073, 10.26, 1.014], [0.0, 5.863, 5.072], [0.0, 7.329, 7.101], [2.073, 8.794, 7.101], [2.073, 10.26, 5.072], [4.146, 0.0, 1.014], [4.146, 1.466, 3.043], [6.219, 2.932, 3.043], [6.219, 4.397, 1.014], [4.146, 0.0, 5.072], [4.146, 1.466, 7.101], [6.219, 2.932, 7.101], [6.219, 4.397, 5.072], [4.146, 5.863, 1.014], [4.146, 7.329, 3.043], [6.219, 8.794, 3.043], [6.219, 10.26, 1.014], [4.146, 5.863, 5.072], [4.146, 7.329, 7.101], [6.219, 8.794, 7.101], [6.219, 10.26, 5.072]]}, "structure_after_relaxing": {"cell_A": [[8.292, 0.0, 0.0], [0.0, 11.726, 0.0], [0.0, 0.0, 8.115]], "symbols": ["In", "P", "In", "P", "Ga", "Sb", "In", "P", "Ga", "P", "In", "P", "In", "P", "Ga", "P", "In", "P", "In", "P", "In", "P", "In", "P", "In", "P", "Ga", "P", "In", "P", "Ga", "P"], "positions_A": [[-0.015, -0.213, 1.123], [0.005, 1.312, 3.145], [2.037, 2.914, 3.041], [1.976, 4.574, 1.053], [-0.013, -0.213, 4.979], [-0.013, 1.369, 7.02], [2.15, 3.058, 7.117], [2.09, 4.499, 5.04], [-0.022, 5.954, 1.0], [-0.1, 7.343, 2.95], [2.058, 8.742, 3.04], [2.102, 10.139, 0.929], [-0.02, 5.935, 5.088], [-0.001, 7.421, 7.188], [2.038, 8.792, 7.095], [1.989, 10.196, 5.139], [4.167, -0.087, 0.996], [4.145, 1.445, 3.027], [6.258, 2.902, 3.038], [6.312, 4.541, 1.039], [4.164, -0.086, 5.084], [4.147, 1.481, 7.112], [6.13, 3.044, 7.118], [6.2, 4.464, 5.05], [4.163, 5.975, 1.014], [4.252, 7.459, 3.055], [6.237, 8.748, 3.033], [6.197, 10.06, 1.027], [4.165, 5.967, 5.071], [4.143, 7.533, 7.083], [6.25, 8.779, 7.098], [6.308, 10.117, 5.043]]}}, "second_layer": {"material": "CdS", "cell": "four atoms", "unstrained_a_by_Vegards_law_A": 5.863, "mean_strain_in_plane_percent": 0.0, "strain_along_growth_axis_percent": 0.0, "mean_tensile_stress_in_plane_GPa": 0.0, "mean_bond_lengths_A": {"Cd–S": 2.539}, "band_gap_eV": {"HSE06": 2.122, "HSE06 with spin–orbit coupling": 2.109}, "HSE06_valleys_above_conduction_edge_eV": {"Γ": [0.0], "L": [1.96, 1.96, 1.96, 1.96], "X": [2.34, 2.34, 2.34], "Δ": [2.45, 2.45, 2.45]}, "r2SCAN_splitting_of_top_two_valence_bands_eV": 0.0, "structure_before_relaxing": {"cell_A": [[4.146, 0.0, 0.0], [0.0, 5.863, 0.0], [0.0, 0.0, 4.146]], "symbols": ["Cd", "S", "Cd", "S"], "positions_A": [[0.0, 0.0, 1.036], [0.0, 1.466, 3.109], [2.073, 2.932, 3.109], [2.073, 4.397, 1.036]]}, "structure_after_relaxing": {"cell_A": [[4.146, 0.0, 0.0], [0.0, 5.863, 0.0], [0.0, 0.0, 4.146]], "symbols": ["Cd", "S", "Cd", "S"], "positions_A": [[0.0, 0.0, 1.036], [0.0, 1.466, 3.109], [2.073, 2.932, 3.109], [2.073, 4.397, 1.036]]}}, "superlattice_before_relaxing": {"cell_A": [[8.292, 0.0, 0.0], [0.0, 11.726, 0.0], [0.0, 0.0, 32.813]], "symbols": ["In", "P", "In", "P", "Ga", "Sb", "In", "P", "Ga", "P", "In", "P", "In", "P", "Ga", "P", "In", "P", "In", "P", "In", "P", "In", "P", "In", "P", "Ga", "P", "In", "P", "Ga", "P", "In", "P", "In", "P", "Ga", "Sb", "In", "P", "Ga", "P", "In", "P", "In", "P", "Ga", "P", "In", "P", "In", "P", "In", "P", "In", "P", "In", "P", "Ga", "P", "In", "P", "Ga", "P", "Cd", "S", "Cd", "S", "Cd", "S", "Cd", "S", "Cd", "S", "Cd", "S", "Cd", "S", "Cd", "S", "Cd", "S", "Cd", "S", "Cd", "S", "Cd", "S", "Cd", "S", "Cd", "S", "Cd", "S", "Cd", "S", "Cd", "S", "Cd", "S", "Cd", "S", "Cd", "S", "Cd", "S", "Cd", "S", "Cd", "S", "Cd", "S", "Cd", "S", "Cd", "S", "Cd", "S", "Cd", "S", "Cd", "S", "Cd", "S", "Cd", "S", "Cd", "S"], "positions_A": [[8.277, 11.513, 1.123], [0.005, 1.312, 3.145], [2.037, 2.914, 3.041], [1.976, 4.574, 1.053], [8.279, 11.513, 4.979], [8.279, 1.369, 7.02], [2.15, 3.058, 7.117], [2.09, 4.499, 5.04], [8.27, 5.954, 1.0], [8.192, 7.343, 2.95], [2.058, 8.742, 3.04], [2.102, 10.139, 0.929], [8.272, 5.935, 5.088], [8.29, 7.421, 7.188], [2.038, 8.792, 7.095], [1.989, 10.196, 5.139], [4.167, 11.639, 0.996], [4.145, 1.445, 3.027], [6.258, 2.902, 3.038], [6.312, 4.541, 1.039], [4.164, 11.64, 5.084], [4.147, 1.481, 7.112], [6.13, 3.044, 7.118], [6.2, 4.464, 5.05], [4.163, 5.975, 1.014], [4.252, 7.459, 3.055], [6.237, 8.748, 3.033], [6.197, 10.06, 1.027], [4.165, 5.967, 5.071], [4.143, 7.533, 7.083], [6.25, 8.779, 7.098], [6.308, 10.117, 5.043], [8.277, 11.513, 9.238], [0.005, 1.312, 11.26], [2.037, 2.914, 11.155], [1.976, 4.574, 9.168], [8.279, 11.513, 13.094], [8.279, 1.369, 15.134], [2.15, 3.058, 15.232], [2.09, 4.499, 13.155], [8.27, 5.954, 9.114], [8.192, 7.343, 11.064], [2.058, 8.742, 11.154], [2.102, 10.139, 9.043], [8.272, 5.935, 13.202], [8.29, 7.421, 15.302], [2.038, 8.792, 15.21], [1.989, 10.196, 13.254], [4.167, 11.639, 9.111], [4.145, 1.445, 11.142], [6.258, 2.902, 11.153], [6.312, 4.541, 9.154], [4.164, 11.64, 13.199], [4.147, 1.481, 15.227], [6.13, 3.044, 15.232], [6.2, 4.464, 13.164], [4.163, 5.975, 9.129], [4.252, 7.459, 11.17], [6.237, 8.748, 11.148], [6.197, 10.06, 9.142], [4.165, 5.967, 13.185], [4.143, 7.533, 15.198], [6.25, 8.779, 15.213], [6.308, 10.117, 13.158], [0.0, 0.0, 17.266], [0.0, 1.466, 19.339], [2.073, 2.932, 19.339], [2.073, 4.397, 17.266], [0.0, 0.0, 21.412], [0.0, 1.466, 23.485], [2.073, 2.932, 23.485], [2.073, 4.397, 21.412], [0.0, 0.0, 25.557], [0.0, 1.466, 27.63], [2.073, 2.932, 27.63], [2.073, 4.397, 25.557], [0.0, 0.0, 29.703], [0.0, 1.466, 31.776], [2.073, 2.932, 31.776], [2.073, 4.397, 29.703], [0.0, 5.863, 17.266], [0.0, 7.329, 19.339], [2.073, 8.794, 19.339], [2.073, 10.26, 17.266], [0.0, 5.863, 21.412], [0.0, 7.329, 23.485], [2.073, 8.794, 23.485], [2.073, 10.26, 21.412], [0.0, 5.863, 25.557], [0.0, 7.329, 27.63], [2.073, 8.794, 27.63], [2.073, 10.26, 25.557], [0.0, 5.863, 29.703], [0.0, 7.329, 31.776], [2.073, 8.794, 31.776], [2.073, 10.26, 29.703], [4.146, 0.0, 17.266], [4.146, 1.466, 19.339], [6.219, 2.932, 19.339], [6.219, 4.397, 17.266], [4.146, 0.0, 21.412], [4.146, 1.466, 23.485], [6.219, 2.932, 23.485], [6.219, 4.397, 21.412], [4.146, 0.0, 25.557], [4.146, 1.466, 27.63], [6.219, 2.932, 27.63], [6.219, 4.397, 25.557], [4.146, 0.0, 29.703], [4.146, 1.466, 31.776], [6.219, 2.932, 31.776], [6.219, 4.397, 29.703], [4.146, 5.863, 17.266], [4.146, 7.329, 19.339], [6.219, 8.794, 19.339], [6.219, 10.26, 17.266], [4.146, 5.863, 21.412], [4.146, 7.329, 23.485], [6.219, 8.794, 23.485], [6.219, 10.26, 21.412], [4.146, 5.863, 25.557], [4.146, 7.329, 27.63], [6.219, 8.794, 27.63], [6.219, 10.26, 25.557], [4.146, 5.863, 29.703], [4.146, 7.329, 31.776], [6.219, 8.794, 31.776], [6.219, 10.26, 29.703]]}, "superlattice_after_relaxing": {"cell_A": [[8.292, 0.0, 0.0], [0.0, 11.726, 0.0], [0.0, 0.0, 32.813]], "symbols": ["In", "P", "In", "P", "Ga", "Sb", "In", "P", "Ga", "P", "In", "P", "In", "P", "Ga", "P", "In", "P", "In", "P", "In", "P", "In", "P", "In", "P", "Ga", "P", "In", "P", "Ga", "P", "In", "P", "In", "P", "Ga", "Sb", "In", "P", "Ga", "P", "In", "P", "In", "P", "Ga", "P", "In", "P", "In", "P", "In", "P", "In", "P", "In", "P", "Ga", "P", "In", "P", "Ga", "P", "Cd", "S", "Cd", "S", "Cd", "S", "Cd", "S", "Cd", "S", "Cd", "S", "Cd", "S", "Cd", "S", "Cd", "S", "Cd", "S", "Cd", "S", "Cd", "S", "Cd", "S", "Cd", "S", "Cd", "S", "Cd", "S", "Cd", "S", "Cd", "S", "Cd", "S", "Cd", "S", "Cd", "S", "Cd", "S", "Cd", "S", "Cd", "S", "Cd", "S", "Cd", "S", "Cd", "S", "Cd", "S", "Cd", "S", "Cd", "S", "Cd", "S", "Cd", "S"], "positions_A": [[8.281, 11.71, 1.058], [0.005, 1.437, 3.131], [2.035, 3.02, 3.088], [1.956, 4.554, 1.047], [8.282, 11.597, 4.945], [8.28, 1.478, 6.98], [2.151, 3.171, 7.12], [2.099, 4.632, 5.058], [8.265, 5.89, 1.095], [8.195, 7.442, 2.921], [2.05, 8.87, 3.014], [2.077, 10.317, 0.948], [8.276, 6.058, 5.079], [8.292, 7.539, 7.18], [2.039, 8.909, 7.107], [1.993, 10.288, 5.141], [4.165, 11.714, 1.07], [4.145, 1.572, 3.047], [6.261, 3.008, 3.082], [6.335, 4.504, 1.016], [4.164, 11.739, 5.079], [4.148, 1.594, 7.099], [6.131, 3.16, 7.12], [6.195, 4.601, 5.063], [4.169, 5.864, 1.078], [4.252, 7.565, 2.965], [6.25, 8.872, 3.046], [6.225, 10.239, 1.112], [4.164, 6.117, 5.034], [4.145, 7.653, 7.071], [6.254, 8.896, 7.111], [6.306, 10.212, 5.062], [8.279, 11.648, 9.226], [0.005, 1.443, 11.259], [2.036, 3.044, 11.161], [1.975, 4.689, 9.167], [8.277, 11.656, 13.105], [8.284, 1.39, 15.241], [2.158, 3.048, 15.154], [2.087, 4.617, 13.178], [8.271, 6.068, 9.095], [8.192, 7.46, 11.033], [2.061, 8.857, 11.157], [2.101, 10.263, 9.051], [8.272, 6.06, 13.167], [8.292, 7.601, 15.195], [2.052, 8.878, 15.126], [1.998, 10.347, 13.239], [4.167, 11.763, 9.103], [4.147, 1.584, 11.123], [6.26, 3.034, 11.172], [6.316, 4.655, 9.159], [4.169, 11.779, 13.17], [4.145, 1.523, 15.242], [6.126, 3.046, 15.204], [6.206, 4.576, 13.212], [4.163, 6.084, 9.109], [4.253, 7.562, 11.156], [6.235, 8.864, 11.123], [6.199, 10.189, 9.137], [4.168, 6.084, 13.188], [4.144, 7.643, 15.192], [6.238, 8.866, 15.079], [6.302, 10.263, 13.104], [0.003, -0.24, 17.402], [-0.002, 1.353, 19.385], [2.077, 2.832, 19.291], [2.094, 4.44, 17.277], [-0.003, -0.1, 21.461], [-0.002, 1.357, 23.525], [2.072, 2.82, 23.486], [2.067, 4.264, 21.396], [-0.003, -0.129, 25.579], [-0.002, 1.333, 27.649], [2.072, 2.8, 27.625], [2.071, 4.285, 25.562], [-0.0, -0.135, 29.717], [-0.003, 1.389, 31.765], [2.049, 2.957, 31.888], [2.07, 4.265, 29.693], [0.001, 5.965, 17.142], [-0.004, 7.222, 19.369], [2.08, 8.653, 19.342], [2.114, 10.042, 17.187], [-0.003, 5.74, 21.427], [-0.002, 7.213, 23.499], [2.072, 8.683, 23.46], [2.071, 10.16, 21.387], [-0.002, 5.76, 25.589], [-0.003, 7.211, 27.681], [2.069, 8.679, 27.619], [2.072, 10.137, 25.543], [0.001, 5.729, 29.752], [-0.007, 7.143, 31.9], [2.055, 8.705, 31.825], [2.071, 10.124, 29.7], [4.142, -0.078, 17.184], [4.144, 1.341, 19.311], [6.211, 2.83, 19.302], [6.192, 4.454, 17.305], [4.146, -0.097, 21.406], [4.144, 1.348, 23.493], [6.216, 2.818, 23.487], [6.221, 4.264, 21.402], [4.146, -0.122, 25.567], [4.145, 1.327, 27.653], [6.217, 2.798, 27.614], [6.218, 4.286, 25.556], [4.144, -0.125, 29.743], [4.151, 1.431, 31.787], [6.244, 2.947, 31.843], [6.219, 4.274, 29.67], [4.14, 6.026, 17.154], [4.147, 7.215, 19.404], [6.208, 8.664, 19.311], [6.177, 10.05, 17.142], [4.145, 5.719, 21.441], [4.145, 7.216, 23.489], [6.217, 8.688, 23.463], [6.218, 10.154, 21.377], [4.145, 5.752, 25.563], [4.146, 7.221, 27.631], [6.219, 8.687, 27.652], [6.217, 10.131, 25.559], [4.143, 5.721, 29.673], [4.149, 7.215, 31.739], [6.231, 8.722, 31.9], [6.218, 10.12, 29.753]]}, "run_times": ["r²SCAN+rVV10 relaxation of a strained layer in VASP, 2 runs (4 to 32 atoms): 51 to 1,846 s each on 16 vCPUs (AMD EPYC, Intel Xeon).", "r²SCAN and HSE06 levels of a strained layer in VASP, 2 runs (4 to 32 atoms): 95 to 2,937 s each on 16 vCPUs (AMD EPYC).", "r²SCAN levels of a strained layer, without and with spin–orbit coupling, in VASP, 2 runs (4 to 32 atoms): 41 to 840 s each on 16 vCPUs (AMD EPYC).", "r²SCAN relaxation of the superlattice in VASP, 2 runs (128 atoms): 2,314 to 4,543 s each on 60 vCPUs (AMD EPYC)."]}